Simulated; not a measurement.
{"formula": "ZrSe2", "space_group": "P-3m1", "property": "point defect", "of": {"defect": "As on Se's site"}, "method": {"name": "HSE06 supercell at one k-point, with the atoms held where r²SCAN+rVV10 left them after a search in PBEsol, and corrected for its size", "program": "VASP 6.6.1, with our DFT code for the band gap and the permittivities, and pydefect 0.10.1 for the correction", "known_error": "Only two deep acceptors' levels were checked, which were 0.06 and 0.13 eV deeper than measured."}, "notes": ["Charges from +3 to −1 were calculated, in a supercell of 54 atoms whose images lie 11.4 Å apart. There, at one mean-value k-point, away from Γ, VASP relaxed 16 defect structures with PBEsol, and then, with r²SCAN+rVV10, the best at each charge that the defect held. A relaxation stops, often at its first step in the second functional, once it is predicted to gain under 4 meV more in the first or 8 meV in the second, and that gain is counted. One that runs out of steps may have up to 50 meV left. The size correction (after Kumagai and Oba) uses a static permittivity of 7 to 58 by axis.", "Only the nearest neighbours are listed, so longer bonds may be left out."], "caution": "Some of these results are doubtful; see the notes after them.", "values": {"host_band_gap_eV": 0.96, "stable_charges": null, "transition_levels": [{"charges": "+3/0", "above_valence_band_eV": null, "below_conduction_band_eV": null}, {"charges": "0/-1", "above_valence_band_eV": null, "below_conduction_band_eV": null}]}, "structure": {"cell": {"a": 3.788, "c": 6.183}, "sites": [["Zr", "1a", 0, 0, 0], ["Se", "2d", "1/3", "2/3", 0.2537]], "relaxed_in": "r²SCAN+rVV10", "starting_structure": "a calculated one from the Materials Project"}, "ground_state": {"method": "r²SCAN+rVV10", "program": "our DFT code", "energy_above_hull_meV_per_atom": 0, "magnetic_order": "none"}, "notes_on_the_results": {"notes": ["VASP then ran HSE06 on five of the defect's structures and on the perfect cell, with the atoms held. Those are the states that were stable in r²SCAN or might become so, and the hybrid hasn't tested any other charge. The valence-band top is the perfect cell's highest level, moved by r²SCAN's step from its k-point to the true top, and the gap of 1.0 eV is HSE06's by our DFT code.", "The study in r²SCAN has these doubts. The closed shell at a charge of +1 came out unstable beside a stable open one, from whose structure it wasn't started. So a lower form or spin of it may have been missed, and its energy and levels aren't settled. That charge may be the lowest in mid-gap, so the energy there isn't settled. The hybrid ran only on its structures, so a level beside a charge of +1 isn't settled here either.", "A carrier that is widely spread in r²SCAN isn't shown to be localised in the hybrid. In so small a cell its exchange with itself and the size correction then make its level too deep, so that isn't settled. In our tests such acceptors came out 0.15 to 0.35 eV deeper than measured.", "As the Fermi level rises through the gap, the defect's charge seems to go from +3 to 0, then −1. (+3/0) isn't settled, and came out 0.13 eV above the valence-band top and 0.83 eV below the conduction-band bottom. It takes more than one electron at once (negative U), and there the charge +2 lies 0.06 eV higher and +1 lies 0.13 eV higher. (0/−1) isn't settled, and came out 0.14 eV above the valence-band top and 0.83 eV below the conduction-band bottom.", "Counting from the valence-band top, the study from r²SCAN+rVV10's energies, in the same gap, has (+3/+2) at 0.03 eV; (+2/−1) at 0.06 eV. Not all of that study's levels are settled.", "At a charge of −1, it has 3 Zr at 2.63 Å, where Se had 3 Zr at 2.69 Å. At a charge of 0, with one unpaired electron and 34% of the atoms' spin on one As, it has 3 Zr at 2.67 Å, where Se had 3 Zr at 2.69 Å. At a charge of +3, it has 2 Se at 2.48 to 2.51 Å and 2 Zr at 2.87 to 2.91 Å, where Se had 3 Zr at 2.69 Å, and lies 1.4 Å off the site.", "That near the valence-band top, and at so high a charge, (+3/0) may not lie in the gap at all, given the error of the correction for the cell's size.", "The remaining notes are on the crystal's structure and ground state.", "At its size, the gap in r²SCAN+rVV10 is typically 20 to 40% too narrow, by our tests, and can be under half the real one."]}, "run_times": {"this_property": ["Our DFT code, r²SCAN single point, 2 runs (3 atoms): 5 s (144 k-points) and 7 s (576 k-points) on 4 vCPUs (Intel Xeon).", "Our DFT code, r²SCAN single point with band energies, 4 runs (3 atoms): from 4 s (320 k-points, bands at 12 k-points) to 9 s (320 k-points, bands at 33 k-points) on 4 vCPUs, summing to 25 s.", "Our DFT code, HSE06 single point with band energies (3 atoms, 240 k-points, bands at 3 k-points): 26 s on 16 vCPUs (AMD EPYC).", "Our DFT code, r²SCAN DFPT Γ-point phonons, permittivity and Born charges with their ground state (3 atoms, 320 k-points, 1,352-point k-mesh for the density and further k-points of its own for the field's response): 45 s on 4 vCPUs (AMD EPYC).", "pydefect, finite-size charge corrections, 21 runs: 2 to 4 s each on 4 vCPUs, summing to 51 s.", "Its runs, timed or not, include those on the perfect crystal, and the semilocal search for the defect's structures."]}}